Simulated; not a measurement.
{"formula": "RaCdOSe", "space_group": "P6_3mc", "property": "relaxed structure and formation energy", "method": {"name": "r²SCAN+rVV10", "program": "dft", "known_error": "On compounds with a large volume per atom in our tests, it missed measured formation enthalpies by 0.06 eV per atom and volumes by 1.7% on average."}, "notes": ["A learned potential took the relaxation's first steps, and DFT finished it. No distortion of lower symmetry was looked for, except any that an order of spins or orbitals brings, so the crystal may be unstable against one.", "The values with spin–orbit coupling rest on a further run, with no atom moved. All the others leave it out.", "The hull is built from a list of measured and predicted phases of these elements, in the same method. Most of those were relaxed by a learned potential and then loosely by DFT, which in a few left the potential's cell as it was.", "The formation energy is relative to bcc Ra, hcp Cd, O₂ molecules and trigonal Se.", "Our list of phases has no other structure of this formula, so none was compared.", "Nearly all the compounds of Ra from which the hull is built are copies of like elements' compounds, so a missing competing phase is likelier than usual.", "Radium has no stable isotope, so this crystal is radioactive.", "The gap of an oxide of Zn, Cd, In or tetravalent Sn in r²SCAN+rVV10 is often half the real one.", "With spin–orbit coupling a gap in r²SCAN+rVV10 is usually too narrow, so it needn't be nearer the real one than the gap without."], "structure": {"cell": {"a": 4.368, "c": 12.751}, "sites": [["Ra", "2b", "1/3", "2/3", 0], ["Cd", "2a", 0, 0, 0.2251], ["O", "2a", 0, 0, 0.0593], ["Se", "2b", "1/3", "2/3", 0.2997]], "relaxed_in": "r²SCAN+rVV10", "before_relaxation": {"source": "a guess, made by putting other elements into another crystal's structure, with its cell estimated from like compounds, by learned potentials and a fit to DFT's volumes", "space_group": "P6_3mc", "cell": {"a": 4.396, "c": 13.07}, "sites": [["Ra", "2b", "1/3", "2/3", 0], ["Cd", "2a", 0, 0, 0.2227], ["O", "2a", 0, 0, 0.0593], ["Se", "2b", "1/3", "2/3", 0.2939]]}}, "values": {"formation_energy_eV_per_atom": -1.808, "energy_above_hull_meV_per_atom": 0, "cohesive_energy_eV_per_atom": 3.95, "band_gap_eV": 1.84, "gap_is_direct": false, "least_direct_gap_eV": 1.9, "density_g_per_cm3": 6.83, "volume_Å3_per_atom": 26.34, "magnetic_order": "none", "formation_energy_with_spin_orbit_eV_per_atom": -1.809, "band_gap_with_spin_orbit_eV": 1.62, "least_direct_gap_with_spin_orbit_eV": 1.78, "dimensions_of_bonding": 3, "is_polar": true, "nearest_neighbours_Å": {"Cd–O": 2.11, "Ra–O": 2.63, "Cd–Se": 2.7}, "neighbours": {"Ra": "3 O at 2.63 Å and 3 Se at 3.59 Å [1 more Se at 3.82 Å]", "Cd": "1 O at 2.11 Å and 3 Se at 2.70 Å [CdOSe₃ tetrahedron]", "O": "1 Cd at 2.11 Å and 3 Ra at 2.63 Å", "Se": "3 Cd at 2.70 Å and 3 Ra at 3.59 Å"}, "shortest_distances_of_other_pairs_Å": {"Ra–Cd": 3.82}, "lowest_mixture_of_other_formulas": [{"formula": "Ra2CdSe3", "space_group": "Pnma", "share_of_atoms": 0.5, "formation_energy_eV_per_atom": -1.794, "structure_is_by_analogy": true}, {"formula": "RaCdO2", "space_group": "Pnma", "share_of_atoms": 0.333, "formation_energy_eV_per_atom": -2.006, "structure_is_by_analogy": true}, {"formula": "CdO", "space_group": "Fm-3m", "share_of_atoms": 0.167, "formation_energy_eV_per_atom": -1.313, "structure_is_from": "the Materials Project"}], "energy_above_that_mixture_meV_per_atom": -24}, "notes_on_the_results": {"notes": ["Through its 3 O and 3 Se, Ra shares edges with 6 Ra and 3 Cd, and corners with 6 Cd. Through its 1 O and 3 Se, Cd shares edges with 3 Ra, and corners with 6 Ra and 6 Cd (Cd–Se–Cd 108°).", "The relaxed crystal is itself among the listed phases, one built by analogy with a form of BaCdOSe.", "No moments survive from a start with parallel spins.", "The band gap is indirect, from H to Γ. The least direct gap lies at Γ."]}, "run_times": {"relaxation_and_ground_state": ["The learned potential PET-MAD, first guess at the structure, which DFT may not use (8 atoms): 16 s on 4 vCPUs (AMD EPYC).", "r²SCAN+rVV10 single point, 3 runs (8 atoms): from 23 s (50 k-points) to 56 s (54 k-points, spin-polarised) on 4 vCPUs (Intel Xeon), summing to 1.8 min.", "r²SCAN+rVV10 relaxation (8 atoms, 54 k-points, 9 steps): 2.9 min on 4 vCPUs (Intel Xeon).", "r²SCAN+rVV10 single point with band energies, 2 runs (8 atoms, 54 k-points): 41 s (bands at 21 k-points) and 54 s (bands at 49 k-points) on 4 vCPUs (Intel Xeon).", "r²SCAN+rVV10+SOC single point with band energies, 2 runs (8 atoms, 50 k-points): 48 s (bands at 8 k-points) and 1.9 min (with a search for the band edges over many further k-points) on 16 vCPUs (Intel Xeon).", "Together these used 70 vCPU-minutes."]}}